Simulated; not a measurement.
{"formula": "FeCoIrAl", "space_group": "F-43m", "property": "optical response and colour of a metal", "method": {"name": "r²SCAN", "program": "dft", "known_error": "In our tests on 21 metals, its reflectance near 633 nm missed the measured one by 4 percentage points in the median, but by 19 to 28 in copper, TiN and AuAl₂, and in an earlier test by 38 in VN."}, "notes": ["The spectrum is that of independent particles, without local fields or spin–orbit coupling. The free electrons' damping isn't calculated, but taken as 0.1 eV. The transitions between bands are smeared by 0.1 eV, and their lifetimes, which would smooth peaks and dips, are left out.", "A reflectance is a flat surface's at normal incidence, and the colour is that of its mirror reflection in daylight. They and ε are means over polarisations. The film is free-standing and has that mean ε, and the sunlight is AM1.5G. The sphere is far smaller than the wavelength, and a value for a range is a mean over photon energy. The dip is the lowest clear local minimum from 390 to 750 nm, and its place is only rough.", "These are the figures of the magnetic order that is given, and can change much with that order. The plasma energy and colour can be far off if the moments are false.", "The lowest plasmon is taken as the first energy at which ε₁ rises through zero with an ε₂ under 2, or under 5 if that zero is sharp. The strongest peak of energy loss can lie far higher. Over 8 eV ε₁ often grazes zero, so the plasmon can be many eV wide, and another zero could have counted. Its energy hasn't been tested against measurement.", "The remaining notes are on the crystal's structure and ground state.", "r²SCAN puts the magnetic metals Cr, Fe and Co too low in energy beside many of their compounds, so one that has been made can seem unstable, most of all where that element is among its competing phases.", "r²SCAN can give a metal moments that are too large, or that the real one lacks, and can choose the wrong order."], "values": {"unscreened_plasma_energy_of_free_electrons_eV": 5.21, "lowest_plasmon_eV": 19.55, "interband_onset_eV": null, "reflectance_percent": {"450 nm": 57, "550 nm": 61, "633 nm": 52, "650 nm": 51}, "permittivity_at_633_nm": {"ε1": 21, "ε2": 23}, "dip_in_reflectance": {"wavelength_nm": 420, "reflectance_percent": 49}, "interband_ε2": {"0.5 eV": 26, "0.75 eV": 13, "1 eV": 11, "1.25 eV": 5.1, "1.5 eV": 8.5, "2 eV": 25, "3 eV": 17, "5 eV": 8.1}, "colour_CIELAB": {"L*": 82, "a*": -9, "b*": 3, "C*": 9}, "sunlight_absorbed_by_an_opaque_piece_percent": 45, "daylight_through_a_10_nm_film_percent": 12, "absorption_of_a_small_sphere_in_water_um2_per_um3": {"400 to 700 nm": 11, "700 to 1350 nm": 6.9}, "mean_interband_ε2_from_800_to_2500_nm": 11}, "structure": {"cell": {"a": 5.876}, "sites": [["Fe", "4a", 0, 0, 0], ["Co", "4c", 0.25, 0.25, 0.25], ["Ir", "4d", 0.75, 0.75, 0.75], ["Al", "4b", 0.5, 0.5, 0.5]], "relaxed_in": "r²SCAN", "starting_structure": "a calculated one from the Open Quantum Materials Database"}, "ground_state": {"method": "r²SCAN", "program": "dft", "energy_above_hull_meV_per_atom": 71, "magnetic_order": "ferromagnetic"}, "notes_on_the_results": {"notes": ["The mean ε₁ first rises through zero at 1.22 eV, but with an ε₂ of 6.6 that is too damped to count as a plasmon. The lowest zero that is sharp, or has little loss, is the plasmon at 19.55 eV.", "Up to 8 eV, the mean ε₂ of the transitions between bands has a local peak of 38 at 2.2 eV. It is already over 1 at 0.3 eV, the lowest energy that is looked at, so no onset is given. A clear window, in which it stays under 1 just above the plasmon, is looked for only where the plasmon lies under 5 eV.", "Between 0.5 and 5 eV, a small sphere of it in water absorbs with its most prominent peak at 1.18 eV, where its cross-section for each volume is 17 μm² per μm³ and ε is −2.5 + 7.2i. By 5 eV that cross-section has risen further, to 60. The sphere's plasmon needs ε₁ near −3.5 and a small ε₂."]}, "run_times": {"this_property": ["r²SCAN single point with independent-particle optics (4 atoms, 16×16×16 k-mesh, 63 bands, k·p interpolation between the k-points, spin-polarised): 89 s on 4 vCPUs (AMD EPYC)."]}}